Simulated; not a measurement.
{"material": "amorphous Ta₀.₇Si₀.₃O₂.₃₅ on monolayer MoS₂", "family": "amorphous insulators on monolayer channels", "design": {"channel": "MoS2", "host": "Ta", "guest": "Si", "share": 0.3, "nitrogen": 0}, "what": "one periodic stack of amorphous Ta₀.₇Si₀.₃O₂.₃₅ and monolayer MoS₂, with two interfaces", "formula": "Mo12Ta24H8O84S24Si10", "method": "A stack is periodic, with one perfect trigonal prismatic sheet of 12 formula units between the two faces of a film of the insulator. The film was melted and quenched alone by the learned potential PET-MAD, with every mass set to 25 u, and four hydrogens on each face, which extra anions balance (two H₂O in an oxide). Restraints kept it within 21 Å, the anions apart, and each hydrogen on an anion near its face. That potential, with D3's dispersion, laid the sheet on the film and set the stack's height. Then r²SCAN+rVV10 relaxed its atoms for up to about eight steps at Γ, and r²SCAN at one other k-point lined up the sheet and the film's middle by the potentials at their atoms. The insulator's edges are medians over 6 cells of the glass alone, which PET-MAD quenched and r²SCAN relaxed. They are from PBE0 with 1/ε∞ of exact exchange, in one snapshot of PET-MAD's zero-point and 300 K vibrations. The sheet is cut from the 2H crystal, as r²SCAN+rVV10 relaxes that. Its edges are the free sheet's in HSE06, each moved as spin–orbit coupling moves r²SCAN's. The code is our DFT code, but for the crystal, the spin–orbit shifts and the glass's ε∞, which are VASP's.", "check_against_measurements": {"summary": "This method failed its check, against 20 barriers for holes by photoemission on MoS₂ and WS₂ of one or more layers. A change of insulator was 1.31 eV off (root mean square), where 0.5 was allowed and predicting no change gives 1.28. The values were 1.0 eV off, and the worst, one each of TiO₂ and ZnO, 2.5 eV. Three changes of channel on silica were 0.95 eV off, against 0.57. Six conduction edges by internal photoemission were from 0.4 eV too low to 1.4 eV too high. These figures are from before hydrogen was tethered to the anions in the melt. The channel's gap, which the barrier for electrons subtracts, is unchecked, as are the density, the permittivity and the bonds.", "properties": {}}, "caveats": ["The barriers rest on the dipoles of the film's faces, which the potential and the assumed amount of hydrogen set, and the standard errors leave that out. The potential feels no long-range field, and nothing keeps a film unpolarised. So a stack's barriers are for the film's middle, between faces whose own can differ by 2 eV. An insulator that is grown on a sheet may meet it quite differently, and its screening of the sheet's gap isn't included.", "A stack has a gap if r²SCAN gives it over 0.3 eV at its one k-point. The others are averaged in, and the mean is unsound if they are the majority.", "By our own rule, a cell is partly crystallised if its cations' strongest Bragg peak is over half a perfect crystal's. Glassy ones have 0.15 to 0.4 of it, and some lie between.", "The hybrid's gaps of these glasses can miss those of real films by about 2 eV either way. Silica's is 9.9 eV against a measured 8.9 (Afanas'ev and Stesmans, 2000).", "The quick quench leaves defects in some films, such as molecules of water, or silicon with under four anions."], "this_stack": {"electron_barrier_ev": 0.924, "hole_barrier_ev": 3.174, "r2scan_gap_at_one_k_point_ev": 2.094}, "mean_of_all_stacks": {"electron_barrier_ev": 1.301, "hole_barrier_ev": 2.797, "percent_with_a_gap": 100.0}, "partly_crystallised": false, "strongest_bragg_peak_of_the_cations": 0.333, "closest_pair_across_without_hydrogen": {"atoms": "S–O", "angstrom": 2.87}, "hydrogens_on_no_anion": 0, "oxygens_with_two_or_more_hydrogens": 0, "silicons_with_under_four_anions": 0, "quench_ps": 13.8, "structure_from_learned_potential": {"lattice_angstrom": [[11.0, 0.0, 0.0], [-5.5, 9.526, 0.0], [0.0, 0.0, 27.354]], "sites_fractional": [["Mo", 0.1531, 0.6655, 0.0597], ["S", 0.8211, 0.334, 0.0038], ["S", 0.8209, 0.3337, 0.1175], ["Mo", 0.3207, 0.9998, 0.0602], ["S", 0.9866, 0.6668, 0.0041], ["S", 0.9881, 0.6668, 0.1175], ["Mo", 0.1537, 0.1669, 0.061], ["S", 0.8197, 0.8337, 0.0044], ["S", 0.8208, 0.8353, 0.1177], ["Mo", 0.32, 0.4994, 0.0608], ["S", 0.9876, 0.1669, 0.0039], ["S", 0.9872, 0.1673, 0.1177], ["Mo", 0.4865, 0.8328, 0.0603], ["S", 0.1537, 0.4986, 0.0035], ["S", 0.1532, 0.5005, 0.1172], ["Mo", 0.4877, 0.3345, 0.0605], ["S", 0.1537, 0.0006, 0.0039], ["S", 0.1555, 0.0003, 0.1175], ["Mo", 0.6541, 0.6671, 0.0612], ["S", 0.3204, 0.3332, 0.004], ["S", 0.3211, 0.3335, 0.1178], ["Mo", 0.8214, 0.001, 0.0606], ["S", 0.4875, 0.6662, 0.004], ["S", 0.4865, 0.6671, 0.1178], ["Mo", 0.6541, 0.1676, 0.0605], ["S", 0.3206, 0.8332, 0.0032], ["S", 0.3175, 0.8306, 0.1161], ["Mo", 0.8205, 0.5003, 0.0608], ["S", 0.488, 0.168, 0.0036], ["S", 0.4872, 0.1686, 0.1168], ["Mo", 0.987, 0.8336, 0.0612], ["S", 0.6542, 0.501, 0.0041], ["S", 0.6542, 0.5005, 0.118], ["Mo", 0.9874, 0.3331, 0.0606], ["S", 0.6545, 0.0006, 0.0038], ["S", 0.6543, 0.0005, 0.1169], ["O", 0.7249, 0.0626, 0.3351], ["Si", 0.8795, 0.689, 0.867], ["O", 0.6509, 0.5841, 0.5706], ["O", 0.9868, 0.8223, 0.5928], ["Ta", 0.4877, 0.2812, 0.2931], ["O", 0.9869, 0.4342, 0.6576], ["O", 0.1736, 0.2235, 0.5096], ["O", 0.008, 0.6266, 0.7226], ["O", 0.4244, 0.325, 0.2408], ["O", 0.4195, 0.3624, 0.7098], ["O", 0.2148, 0.2505, 0.4122], ["O", 0.8081, 0.6365, 0.4673], ["Si", 0.099, 0.3809, 0.6454], ["O", 0.4006, 0.8451, 0.2784], ["O", 0.2224, 0.5203, 0.4693], ["Ta", 0.4666, 0.8782, 0.6278], ["O", 0.6381, 0.0204, 0.6494], ["O", 0.8817, 0.7562, 0.2145], ["Si", 0.595, 0.8567, 0.5125], ["O", 0.9765, 0.7097, 0.8197], ["O", 0.4067, 0.245, 0.4552], ["O", 0.2296, 0.4539, 0.6835], ["O", 0.0472, 0.0734, 0.8777], ["O", 0.679, 0.025, 0.4957], ["Ta", 0.1688, 0.3862, 0.5211], ["O", 0.5863, 0.1525, 0.5582], ["Si", 0.9945, 0.5836, 0.6647], ["O", 0.6803, 0.3035, 0.2972], ["Ta", 0.7935, 0.9268, 0.353], ["O", 0.8164, 0.717, 0.7469], ["O", 0.4213, 0.4573, 0.622], ["O", 0.4681, 0.3141, 0.5572], ["O", 0.6836, 0.8626, 0.7892], ["O", 0.2648, 0.0907, 0.6137], ["O", 0.1099, 0.3864, 0.3643], ["O", 0.955, 0.1038, 0.3799], ["O", 0.3815, 0.4897, 0.5316], ["O", 0.7434, 0.6984, 0.849], ["O", 0.2397, 0.8265, 0.3569], ["O", 0.0236, 0.968, 0.7798], ["O", 0.1413, 0.5801, 0.2995], ["Ta", 0.8009, 0.256, 0.328], ["O", 0.067, 0.0553, 0.2187], ["O", 0.1622, 0.2411, 0.3133], ["O", 0.4512, 0.9865, 0.1992], ["O", 0.986, 0.6235, 0.4081], ["O", 0.8546, 0.5831, 0.6433], ["O", 0.3379, 0.9221, 0.5944], ["Ta", 0.0488, 0.1171, 0.8128], ["O", 0.1679, 0.975, 0.4111], ["O", 0.0007, 0.9647, 0.4794], ["Si", 0.4801, 0.4647, 0.5678], ["O", 0.6237, 0.7558, 0.3331], ["O", 0.8944, 0.9289, 0.2985], ["O", 0.2827, 0.0337, 0.5106], ["O", 0.3662, 0.57, 0.3044], ["Si", 0.7473, 0.0196, 0.7658], ["Ta", 0.8304, 0.0588, 0.6443], ["O", 0.4059, 0.8159, 0.7889], ["O", 0.223, 0.8916, 0.771], ["O", 0.5857, 0.6315, 0.2468], ["Si", 0.1052, 0.2373, 0.3694], ["O", 0.191, 0.8843, 0.2378], ["O", 0.4136, 0.0879, 0.2811], ["Ta", 0.0594, 0.798, 0.3755], ["Ta", 0.7799, 0.6964, 0.6185], ["O", 0.5334, 0.4751, 0.3291], ["Ta", 0.148, 0.891, 0.6289], ["O", 0.8275, 0.3467, 0.3879], ["Ta", 0.3053, 0.7155, 0.3287], ["O", 0.005, 0.7735, 0.3118], ["Ta", 0.0308, 0.7881, 0.7556], ["O", 0.9748, 0.821, 0.9039], ["O", 0.4666, 0.7551, 0.478], ["O", 0.641, 0.4268, 0.4075], ["O", 0.1334, 0.7073, 0.6379], ["O", 0.0182, 0.2117, 0.6537], ["O", 0.4441, 0.5281, 0.4267], ["O", 0.7136, 0.8112, 0.5147], ["O", 0.6448, 0.6479, 0.6656], ["O", 0.4308, 0.7128, 0.6581], ["Si", 0.3733, 0.6226, 0.4423], ["O", 0.9679, 0.2965, 0.509], ["Ta", 0.8274, 0.8195, 0.4596], ["O", 0.7728, 0.3586, 0.4908], ["Ta", 0.3998, 0.1215, 0.5632], ["Ta", 0.8107, 0.4769, 0.4366], ["O", 0.0741, 0.8885, 0.6901], ["O", 0.8855, 0.1286, 0.7998], ["O", 0.3579, 0.6889, 0.3921], ["Ta", 0.15, 0.405, 0.2909], ["O", 0.9468, 0.3099, 0.2822], ["Ta", 0.4315, 0.5467, 0.6817], ["O", 0.8266, 0.1602, 0.5864], ["Ta", 0.7691, 0.1992, 0.5269], ["Si", 0.5336, 0.6094, 0.3027], ["O", 0.147, 0.4175, 0.5886], ["Ta", 0.2005, 0.102, 0.462], ["Ta", 0.4454, 0.3652, 0.4027], ["O", 0.2361, 0.2651, 0.7986], ["O", 0.6247, 0.0588, 0.7625], ["O", 0.4411, 0.1583, 0.7734], ["O", 0.8953, 0.8244, 0.3895], ["Ta", 0.667, 0.6796, 0.7842], ["Ta", 0.0116, 0.8832, 0.2523], ["O", 0.8155, 0.0248, 0.7133], ["O", 0.7229, 0.8779, 0.4217], ["O", 0.4943, 0.6126, 0.7484], ["Si", 0.3553, 0.9479, 0.2486], ["O", 0.2154, 0.3854, 0.2295], ["O", 0.3865, 0.2263, 0.3536], ["O", 0.5346, 0.8503, 0.5675], ["O", 0.3915, 0.9348, 0.6891], ["O", 0.5729, 0.4653, 0.8008], ["O", 0.8125, 0.8936, 0.6218], ["O", 0.8356, 0.546, 0.897], ["Ta", 0.4187, 0.9711, 0.7548], ["Ta", 0.4188, 0.3144, 0.7725], ["H", 0.2976, 0.3719, 0.2255], ["H", 0.1211, 0.1492, 0.2314], ["H", 0.6844, 0.673, 0.238], ["H", 0.5219, 0.9599, 0.2012], ["H", 0.9871, 0.7956, 0.9367], ["H", 0.4896, 0.809, 0.7935], ["H", 0.7512, 0.4632, 0.8869], ["H", 0.0217, 0.9799, 0.8926]]}, "structure_after_r2scan": {"lattice_angstrom": [[11.0, 0.0, 0.0], [-5.5, 9.526, 0.0], [0.0, 0.0, 27.354]], "sites_fractional": [["Mo", 0.1414, 0.6697, 0.0577], ["S", 0.8076, 0.3372, 0.0014], ["S", 0.8076, 0.3369, 0.1156], ["Mo", 0.3083, 0.0035, 0.0579], ["S", 0.9745, 0.6706, 0.0022], ["S", 0.9755, 0.6701, 0.1156], ["Mo", 0.1415, 0.1708, 0.0586], ["S", 0.8082, 0.8376, 0.0016], ["S", 0.8081, 0.8381, 0.1158], ["Mo", 0.3079, 0.5037, 0.0583], ["S", 0.9751, 0.1708, 0.0013], ["S", 0.975, 0.1709, 0.1157], ["Mo", 0.4742, 0.8366, 0.0579], ["S", 0.1412, 0.5027, 0.0009], ["S", 0.1413, 0.5039, 0.1154], ["Mo", 0.4748, 0.3378, 0.058], ["S", 0.1414, 0.0044, 0.0016], ["S", 0.1432, 0.0041, 0.1154], ["Mo", 0.6417, 0.6709, 0.0586], ["S", 0.3075, 0.337, 0.0011], ["S", 0.3086, 0.3375, 0.1155], ["Mo", 0.8087, 0.0043, 0.0583], ["S", 0.475, 0.6701, 0.0012], ["S", 0.4743, 0.6706, 0.1155], ["Mo", 0.641, 0.1708, 0.0583], ["S", 0.308, 0.8368, 0.0005], ["S", 0.3058, 0.8347, 0.1143], ["Mo", 0.8074, 0.5037, 0.0586], ["S", 0.4749, 0.1709, 0.0009], ["S", 0.4742, 0.1716, 0.1149], ["Mo", 0.9748, 0.8376, 0.059], ["S", 0.6419, 0.5047, 0.0012], ["S", 0.641, 0.5039, 0.1157], ["Mo", 0.9745, 0.337, 0.0583], ["S", 0.6417, 0.0042, 0.0012], ["S", 0.6416, 0.0036, 0.1149], ["O", 0.7255, 0.0583, 0.3367], ["Si", 0.8902, 0.6848, 0.8685], ["O", 0.658, 0.5814, 0.5708], ["O", 0.9961, 0.8249, 0.5941], ["Ta", 0.4877, 0.2774, 0.2936], ["O", 0.9918, 0.4362, 0.6578], ["O", 0.1808, 0.2234, 0.5111], ["O", 0.0147, 0.6273, 0.7237], ["O", 0.4231, 0.3231, 0.2423], ["O", 0.4199, 0.3664, 0.7115], ["O", 0.2175, 0.25, 0.4134], ["O", 0.8163, 0.6366, 0.4685], ["Si", 0.1034, 0.3823, 0.646], ["O", 0.3973, 0.8416, 0.2769], ["O", 0.2272, 0.5215, 0.4707], ["Ta", 0.4726, 0.8806, 0.6274], ["O", 0.6434, 0.0224, 0.65], ["O", 0.8753, 0.7501, 0.2166], ["Si", 0.6034, 0.8565, 0.5129], ["O", 0.9863, 0.7063, 0.8207], ["O", 0.4116, 0.2439, 0.4556], ["O", 0.2355, 0.4588, 0.6833], ["O", 0.0431, 0.0719, 0.8797], ["O", 0.6867, 0.0244, 0.4956], ["Ta", 0.1762, 0.3859, 0.5218], ["O", 0.591, 0.15, 0.5577], ["Si", 0.0012, 0.5861, 0.6658], ["O", 0.6788, 0.2975, 0.2988], ["Ta", 0.7949, 0.9244, 0.3545], ["O", 0.8207, 0.7106, 0.7485], ["O", 0.4286, 0.4609, 0.6226], ["O", 0.473, 0.3128, 0.558], ["O", 0.6939, 0.8609, 0.7922], ["O", 0.2741, 0.0918, 0.6147], ["O", 0.1104, 0.3841, 0.3659], ["O", 0.9571, 0.1013, 0.3816], ["O", 0.3888, 0.4897, 0.5321], ["O", 0.752, 0.6909, 0.8509], ["O", 0.2442, 0.8269, 0.3574], ["O", 0.0237, 0.9616, 0.7832], ["O", 0.1442, 0.5796, 0.3019], ["Ta", 0.8006, 0.2515, 0.3291], ["O", 0.0582, 0.0511, 0.2187], ["O", 0.1643, 0.2396, 0.3147], ["O", 0.4506, 0.9943, 0.1994], ["O", 0.9901, 0.6222, 0.4075], ["O", 0.8617, 0.5858, 0.6439], ["O", 0.3413, 0.9197, 0.5929], ["Ta", 0.05, 0.1141, 0.8148], ["O", 0.1715, 0.9763, 0.4105], ["O", 0.0066, 0.9667, 0.4799], ["Si", 0.4867, 0.4641, 0.5685], ["O", 0.624, 0.7536, 0.3347], ["O", 0.8957, 0.9271, 0.3001], ["O", 0.2862, 0.0317, 0.5105], ["O", 0.3674, 0.5666, 0.3066], ["Si", 0.7513, 0.0146, 0.7671], ["Ta", 0.835, 0.0583, 0.645], ["O", 0.3965, 0.7978, 0.7775], ["O", 0.2291, 0.8933, 0.7723], ["O", 0.5848, 0.6303, 0.2479], ["Si", 0.1068, 0.2354, 0.3706], ["O", 0.1888, 0.8839, 0.2377], ["O", 0.4089, 0.0834, 0.2828], ["Ta", 0.0632, 0.797, 0.3751], ["Ta", 0.7862, 0.6973, 0.6184], ["O", 0.5382, 0.4741, 0.3301], ["Ta", 0.1566, 0.8931, 0.6304], ["O", 0.8296, 0.3435, 0.3891], ["Ta", 0.3101, 0.7158, 0.329], ["O", 0.0077, 0.7725, 0.3119], ["Ta", 0.0368, 0.7881, 0.7574], ["O", 0.9836, 0.8222, 0.9035], ["O", 0.473, 0.7541, 0.4793], ["O", 0.6462, 0.4275, 0.4094], ["O", 0.1415, 0.7093, 0.6393], ["O", 0.0214, 0.2133, 0.6554], ["O", 0.4471, 0.528, 0.4272], ["O", 0.7219, 0.8111, 0.5165], ["O", 0.6511, 0.6492, 0.6652], ["O", 0.4392, 0.7192, 0.6596], ["Si", 0.3776, 0.6232, 0.443], ["O", 0.974, 0.2937, 0.5094], ["Ta", 0.8344, 0.8182, 0.4605], ["O", 0.7802, 0.359, 0.4918], ["Ta", 0.4048, 0.1199, 0.5629], ["Ta", 0.8168, 0.4754, 0.437], ["O", 0.0808, 0.8891, 0.6917], ["O", 0.8896, 0.1288, 0.7992], ["O", 0.3597, 0.6905, 0.3936], ["Ta", 0.1504, 0.4031, 0.2923], ["O", 0.9476, 0.3086, 0.2838], ["Ta", 0.4377, 0.5495, 0.6826], ["O", 0.8309, 0.1592, 0.5868], ["Ta", 0.7762, 0.1982, 0.5269], ["Si", 0.5352, 0.6072, 0.304], ["O", 0.1516, 0.4173, 0.5891], ["Ta", 0.2056, 0.1016, 0.4619], ["Ta", 0.4504, 0.3658, 0.4032], ["O", 0.2372, 0.2595, 0.8], ["O", 0.6251, 0.0491, 0.7636], ["O", 0.4475, 0.1577, 0.7712], ["O", 0.8987, 0.8226, 0.3906], ["Ta", 0.6742, 0.6769, 0.7868], ["Ta", 0.0083, 0.8804, 0.2521], ["O", 0.8154, 0.017, 0.7137], ["O", 0.7248, 0.8729, 0.4234], ["O", 0.5065, 0.6217, 0.7476], ["Si", 0.3532, 0.947, 0.2482], ["O", 0.216, 0.384, 0.2311], ["O", 0.3895, 0.2257, 0.355], ["O", 0.5424, 0.851, 0.568], ["O", 0.394, 0.9445, 0.6866], ["O", 0.5674, 0.4641, 0.8017], ["O", 0.8194, 0.8948, 0.6217], ["O", 0.8554, 0.5399, 0.8951], ["Ta", 0.4224, 0.9698, 0.7528], ["Ta", 0.4184, 0.31, 0.7732], ["H", 0.2968, 0.3686, 0.2261], ["H", 0.1149, 0.1473, 0.229], ["H", 0.6827, 0.6709, 0.238], ["H", 0.5149, 0.9595, 0.1967], ["H", 0.0015, 0.8061, 0.937], ["H", 0.4711, 0.7761, 0.7792], ["H", 0.7668, 0.4843, 0.9113], ["H", 0.0209, 0.978, 0.8937]]}, "definitions": "The barrier for holes is the channel's valence edge less the insulator's, and that for electrons is the insulator's conduction edge less the channel's. By our own rule, the glass's valence edge passes over one filled level for every 20 anions, which in oxides usually puts it 0.2 to 0.7 eV under the highest, and with nitrogen can put it further. Its conduction edge passes over up to as many empty levels that are spread over fewer than ten atoms.", "run_times": ["r²SCAN and HSE06 on the channel in our DFT code, 2 runs (3 to 12 atoms): 8 to 30 s each on 16 vCPUs (AMD EPYC, Intel Xeon).", "melt, quench and vibrations of the glass with PET-MAD, 6 runs (104 atoms): 1,249 to 1,874 s each on 4 vCPUs (AMD EPYC, Intel Xeon).", "r²SCAN relaxation of the glass in our DFT code, 6 runs (104 atoms): 142 to 403 s each on 16 vCPUs (AMD EPYC, Intel Xeon).", "levels of the glass in our DFT code, once with HSE06 and twice with dielectric-dependent PBE0, 6 runs (104 atoms): 232 to 567 s each on 16 vCPUs (AMD EPYC, Intel Xeon).", "melt and quench of the film with PET-MAD, 16 runs (126 atoms): 1,244 to 2,056 s each on 4 vCPUs (AMD EPYC, Intel Xeon).", "relaxation of the sheet on the film with PET-MAD and D3, 16 runs (162 atoms): 260 to 736 s each on 4 vCPUs (AMD EPYC, Intel Xeon).", "r²SCAN+rVV10 relaxation of the stack in our DFT code, 16 runs (162 atoms): 72 to 241 s each on 16 vCPUs (AMD EPYC, Intel Xeon)."]}